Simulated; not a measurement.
{"material": "GaN with Zn on 8.33% of the cation sites and Zr on 8.33% of the cation sites, as a (0001) film at +2% biaxial strain", "series": ["GaN with 4 X on cation sites and 4 Zr on cation sites, in a cell of 48 formula units, as a film at +2% strain: the element X changes", "GaN with 4 Zn on cation sites and 4 X on cation sites, in a cell of 48 formula units, as a film at +2% strain: the element X changes", "GaN with 4 Zn on cation sites and 4 Zr on cation sites, in a cell of 48 formula units, as a film: the strain changes", "GaN with n Zn on cation sites and n Zr on cation sites, in a cell of 48 formula units, as a film at +2% strain: the number n changes"], "method": "Plane-wave PAW DFT in our DFT code, with static nuclei, in a neutral periodic cell of 48 formula units, Ga40Zn4Zr4N48. Structures were searched with the learned potential PET-MAD, which also proposed the steps, and relaxed on r²SCAN+rVV10's forces at the k-point (¼, ¼, ¼). Values in r²SCAN, PBEsol and LDA are each relaxed again in that functional, on its own lattice, and HSE06's are single points on the r²SCAN+rVV10 structures. Energies, gaps and charges are taken on four k-points that include Γ, after a search for lower electronic states, which also tries spin in the main method, and in the others if the gap is narrow. A gap is between the last filled and the first empty level there, a defect's included. The smooth cutoff is centred at 570 eV, or 510 eV in HSE06. The film is a bulk cell with no surfaces, whose plane is held at this strain from the same composition's stress-free wurtzite phase (positive is tensile). Its height is free. The cations are in one fixed quasi-random arrangement. Coordinations are Hoppe's effective ones, with their weighted bond lengths. The layered structure is the wurtzite's own cell, relaxed with each column's mean buckling held at zero, so it needn't be a minimum. Two cells' levels are lined up by the mean electrostatic potential at their N atoms. There is no vibrational, surface or interface energy.", "known_errors": ["The checks against measurements give mean differences, for r²SCAN+rVV10 unless another method is named. Our marks were set beforehand. A value's is in brackets, and changes between compositions or stresses have to be within 50% of their size, with 80% going the right way.", "The lattice constant a, against AlScN and GaScN films: 0.8% off on 13 values (mark 1%); the changes are 31% off; 9 of 9 go the right way. This met our marks.", "The ratio c/a, against AlScN, AlBN, GaScN and ZnMgO films: 0.9% off on 20 values (mark 1.5%); the changes are 33% off; 12 of 12 go the right way. This met our marks.", "The HSE06 gap, against AlScN, AlBN, AlYN and ZnMgO films: 12% off on 13 values (mark 10%); the changes are 39% off; 7 of 8 go the right way. This missed our marks.", "The dopant's share past which rock salt is lower than wurtzite, against where it first appears in films: 33% off on 4 values (mark 25%). This missed our marks. It's 49% against 35 to 40% in AlScN, 37% against 58% in ZnMgO, and 19% against 30% in AlCrN.", "Other dopants weren't checked, nor the effects of vacancies or strain.", "VASP's r²SCAN+rVV10 differs by 1% on 7 energies (of 339 meV per formula unit on average).", "In undoped crystals, on 33 energies (of 350 meV per formula unit on average), the differences from the RPA are 3% for r²SCAN+rVV10, 5% for r²SCAN, 9% for PBEsol, 6% for LDA and 4% for HSE06.", "A doped cell's stress-free phases are searched twice, the second time harder. So a lower form may remain.", "Another quasi-random arrangement of the dopants changed 36 energies between phases by 5% on average, and 27 meV per formula unit at most."], "energy_over_the_wurtzite_phase_meV_per_formula_unit": {"layered hexagonal (held flat)": {"r²SCAN+rVV10": 356.5, "r²SCAN": 358.3, "PBEsol": 337.2, "LDA": 352.4, "HSE06": 362.6, "methods_agree_on_the_sign": "yes"}}, "lowest_of_these": {"r²SCAN+rVV10": "wurtzite", "r²SCAN": "wurtzite", "PBEsol": "wurtzite", "LDA": "wurtzite", "HSE06": "wurtzite"}, "changes": {"from": "GaN with Zn on 8.33% of the cation sites and Zr on 8.33% of the cation sites, as a (0001) film at 0% biaxial strain", "the layered hexagonal (held flat) phase's energy over the wurtzite phase's, in meV per formula unit": {"r²SCAN+rVV10": -89.8, "r²SCAN": -83.0, "PBEsol": -85.9, "LDA": -92.4, "HSE06": -84.8, "methods_agree_on_the_sign": "yes"}, "the wurtzite phase's gap, in eV": {"r²SCAN+rVV10": -0.18, "r²SCAN": -0.19, "PBEsol": -0.17, "LDA": -0.16, "HSE06": -0.18, "methods_agree_on_the_sign": "yes"}, "the wurtzite phase's last filled and first empty levels, in eV": {"HSE06": [0.04, -0.15]}}, "phases": {"wurtzite": {"search": "PET-MAD relaxed 17 starts, of which 17 kept this phase, and r²SCAN+rVV10 refined 1.", "r²SCAN+rVV10": {"a_A": 3.288, "c_A": 5.127, "c_over_a": 1.559, "mean_u": 0.3861, "least_and_most_buckling_of_a_column_A": [0.4, 0.64], "volume_per_cation_site_A3": 24.0, "by_element": {"Ga": {"coordination": 4.0, "bond_A": 1.967, "bader_charge_e": 1.65}, "Zn": {"coordination": 4.0, "bond_A": 2.059, "bader_charge_e": 1.11}, "Zr": {"coordination": 4.0, "bond_A": 2.076, "bader_charge_e": 2.31}, "N": {"coordination": 3.9, "bond_A": 1.982, "bader_charge_e": -1.66}}, "mean_stress_in_the_plane_GPa": 7.4}, "r²SCAN": {"a_A": 3.295, "c_A": 5.14}, "PBEsol": {"a_A": 3.291, "c_A": 5.134}, "LDA": {"a_A": 3.261, "c_A": 5.088}, "gap_eV": {"r²SCAN+rVV10": 1.87, "r²SCAN": 1.87, "PBEsol": 1.44, "LDA": 1.64, "HSE06": 2.74}}, "layered hexagonal (held flat)": {"r²SCAN+rVV10": {"a_A": 3.288, "c_A": 4.851, "c_over_a": 1.475, "mean_u": 0.5, "least_and_most_buckling_of_a_column_A": [0.0, 0.0], "volume_per_cation_site_A3": 22.71, "by_element": {"Ga": {"coordination": 3.3, "bond_A": 1.903, "bader_charge_e": 1.69}, "Zn": {"coordination": 3.1, "bond_A": 1.962, "bader_charge_e": 1.13}, "Zr": {"coordination": 4.1, "bond_A": 2.061, "bader_charge_e": 2.32}, "N": {"coordination": 3.3, "bond_A": 1.918, "bader_charge_e": -1.7}}, "mean_stress_in_the_plane_GPa": -7.2}, "r²SCAN": {"a_A": 3.295, "c_A": 4.887}, "PBEsol": {"a_A": 3.291, "c_A": 4.86}, "LDA": {"a_A": 3.261, "c_A": 4.812}, "gap_eV": {"r²SCAN+rVV10": 1.8, "r²SCAN": 1.76, "PBEsol": 1.35, "LDA": 1.58, "HSE06": 2.6}, "last_filled_and_first_empty_levels'_shifts_from_the_wurtzite_phase_eV": {"HSE06": [0.36, 0.23]}}}, "r²SCAN+rVV10_structure_of_the_wurtzite_phase": {"cell_A": [[9.864, 0.0, 0.0], [0.0, 11.39, 0.0], [0.0, 0.0, 10.254]], "fractional_positions": {"Ga": "0.9991 0.9993 0.9986; 0.1665 0.2468 0.9990; 0.0022 0.1618 0.2518; 0.1654 0.4085 0.2507; 0.0000 0.9987 0.5027; 0.1655 0.2439 0.5031; 0.0000 0.1658 0.7502; 0.1652 0.4134 0.7517; 0.0050 0.5026 0.9955; 0.1611 0.7552 0.9939; 0.0018 0.6724 0.2545; 0.1641 0.9246 0.2534; 0.9975 0.5005 0.5061; 0.1633 0.7582 0.5050; 0.0010 0.6685 0.7486; 0.1673 0.9193 0.7498; 0.3337 0.0001 0.9985; 0.5013 0.2479 0.9983; 0.3324 0.1662 0.2520; 0.4996 0.4035 0.2506; 0.5018 0.2423 0.5041; 0.3347 0.1636 0.7503; 0.3338 0.4935 0.9968; 0.4995 0.7564 0.9897; 0.5005 0.9291 0.2545; 0.5007 0.7591 0.5076; 0.4985 0.9196 0.7505; 0.8319 0.2437 0.9946; 0.6654 0.1594 0.2516; 0.6679 0.9985 0.5026; 0.8334 0.2453 0.5049; 0.6646 0.1654 0.7515; 0.8335 0.4164 0.7538; 0.6612 0.4982 0.9902; 0.8382 0.7541 0.9943; 0.8350 0.9238 0.2519; 0.6710 0.4980 0.5096; 0.8361 0.7530 0.5057; 0.6676 0.6684 0.7503; 0.8339 0.9185 0.7520", "Zn": "0.3325 0.0019 0.5024; 0.5004 0.4116 0.7509; 0.3319 0.6695 0.7559; 0.6667 0.9998 0.9988", "Zr": "0.3277 0.6702 0.2266; 0.3342 0.4991 0.4995; 0.8366 0.4122 0.2407; 0.6686 0.6727 0.2447", "N": "0.9997 0.0019 0.1903; 0.1635 0.2473 0.1907; 0.9986 0.1650 0.4423; 0.1555 0.4120 0.4414; 0.9992 0.0018 0.6922; 0.1657 0.2484 0.6932; 0.0001 0.1659 0.9411; 0.1660 0.4142 0.9434; 0.0111 0.5068 0.1896; 0.1536 0.7609 0.1887; 0.9994 0.6653 0.4439; 0.1590 0.9165 0.4399; 0.9996 0.4995 0.6955; 0.1608 0.7545 0.6929; 0.0006 0.6661 0.9401; 0.1656 0.9187 0.9422; 0.3315 0.0021 0.1918; 0.5019 0.2433 0.1914; 0.3325 0.1756 0.4390; 0.5133 0.4112 0.4414; 0.3319 0.9997 0.6983; 0.4998 0.2415 0.6906; 0.3327 0.1673 0.9432; 0.4979 0.4150 0.9491; 0.3333 0.4866 0.2001; 0.5011 0.7648 0.1872; 0.3331 0.6767 0.4350; 0.5068 0.9165 0.4416; 0.3250 0.4980 0.6936; 0.5054 0.7525 0.6949; 0.3306 0.6646 0.9695; 0.4936 0.9163 0.9394; 0.6685 0.9990 0.1972; 0.8341 0.2387 0.1894; 0.6696 0.1650 0.4424; 0.8347 0.4152 0.4430; 0.6688 0.9998 0.6927; 0.8339 0.2511 0.6942; 0.6662 0.1724 0.9394; 0.8351 0.4171 0.9507; 0.6576 0.4965 0.1881; 0.8436 0.7565 0.1891; 0.6681 0.6656 0.4458; 0.8347 0.9156 0.4429; 0.6741 0.5032 0.6964; 0.8343 0.7509 0.6941; 0.6675 0.6676 0.9476; 0.8402 0.9145 0.9399"}}, "run_times": ["one phase's search with PET-MAD, and its r²SCAN+rVV10 relaxations in our DFT code (96 atoms): 164 s on 4 vCPUs (AMD EPYC).", "one phase's search with PET-MAD, and its r²SCAN+rVV10 relaxations in our DFT code (96 atoms): 124 s on 8 vCPUs (AMD EPYC).", "one phase's r²SCAN+rVV10 relaxations in our DFT code as a clamped film, with starts and steps from PET-MAD (96 atoms): 239 s on 8 vCPUs (Intel Xeon).", "one route's r²SCAN+rVV10 relaxations and elastic bands in our DFT code, with starts and steps from PET-MAD (96 atoms): 984 s on 8 vCPUs (AMD EPYC 9755).", "r²SCAN+rVV10 single points in our DFT code, with a search for lower electronic states and Bader charges (96 atoms): 592 s on 8 vCPUs (AMD EPYC 9755).", "the phases, bands and saddle relaxed again in r²SCAN, in our DFT code, with steps from PET-MAD (96 atoms): 721 s on 8 vCPUs (AMD EPYC 9755).", "r²SCAN single points in our DFT code, with a search for lower electronic states (96 atoms): 292 s on 8 vCPUs (AMD EPYC 9755).", "the phases, bands and saddle relaxed again in PBEsol, in our DFT code, with steps from PET-MAD (96 atoms): 440 s on 8 vCPUs (AMD EPYC 9755).", "PBEsol single points in our DFT code, with a search for lower electronic states (96 atoms): 84 s on 8 vCPUs (AMD EPYC 9755).", "the phases, bands and saddle relaxed again in LDA, in our DFT code, with steps from PET-MAD (96 atoms): 379 s on 8 vCPUs (AMD EPYC 9755).", "LDA single points in our DFT code, with a search for lower electronic states (96 atoms): 65 s on 8 vCPUs (AMD EPYC 9755).", "HSE06 single points in our DFT code, with a search for lower electronic states (96 atoms): 50 s on one H100."]}